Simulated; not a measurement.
{"formula": "YTaO4", "space_group": "P2_1/c", "property": "effective masses", "method": {"name": "r²SCAN without spin–orbit coupling or phonons, as the bare bands' conductivity masses, averaged over each edge's carriers at 300 K", "program": "The DFT code and BoltzTraP2 26.3.1", "known_error": "In our tests against HSE06 with spin–orbit coupling, r²SCAN's mean masses were 8% off for the electrons of 12 semiconductors and 13% off for the holes of nine, which were mostly too light."}, "notes": ["A carrier's mass is the harmonic mean over directions.", "The distance to the next band is the least at one k-point, among the states within 0.1 eV of the edge.", "The remaining notes are on the crystal's structure and ground state.", "In a wide-gap oxide of Ti, V, Nb, Ta, Mo or W, the gap in r²SCAN is typically 0 to 15% below the measured edge of absorption, by our tests."], "caution": "The crystal's structure or ground state is in some doubt; see the notes after the results.", "structure": {"cell": {"a": 5.847, "b": 4.958, "c": 5.769, "beta": 110.11}, "sites": [["Y", "2a", 0, 0, 0], ["Ta", "2d", 0.5, 0, 0.5], ["O", "4e", 0.1766, 0.1584, 0.3821], ["O", "4e", 0.3793, 0.715, 0.6844]], "relaxed_in": "r²SCAN", "starting_structure": "a calculated one from the Alexandria database"}, "values": {"electron_mass_mₑ": 0.72, "electron_masses_by_direction_mₑ": {"along c": 0.35, "along b": 0.81, "normal to the bc plane": 12}, "electron_density_of_states_mass_mₑ": 1.3, "effective_density_of_conduction_states_at_300_K_per_cm3": 3.6e+19, "conduction_bottom_at": "Γ", "distance_to_the_next_conduction_band_eV": 0.78, "hole_mass_mₑ": 2.9, "hole_masses_by_direction_mₑ": {"at 4° from c": 2.2, "along b": 2.4, "at 4° from the normal to the bc plane": 6.9}, "hole_density_of_states_mass_mₑ": 3.4, "effective_density_of_valence_states_at_300_K_per_cm3": 1.6e+20, "valence_top_at": "Γ", "distance_to_the_next_valence_band_eV": 0.28}, "ground_state": {"method": "r²SCAN", "program": "dft", "energy_above_hull_meV_per_atom": 83, "magnetic_order": "none"}, "notes_on_the_results": {"notes": ["The remaining notes are on the crystal's structure and ground state.", "The crystal lies 83 meV per atom above another structure of this formula, a measured one (COD 1535553) in space group P2/c."]}, "run_times": {"this_property": ["r²SCAN single point with band energies, 5 runs (12 atoms, 60 k-points): from 6 s (bands at 108 k-points) to 8 s (bands at 320 k-points) on 16 vCPUs (AMD EPYC), summing to 37 s.", "BoltzTraP2, band interpolation and Boltzmann transport (12 atoms, 4 bands, 622 irreducible k-points): 13 s on 4 vCPUs (AMD EPYC).", "Together these used 11 vCPU-minutes."]}}